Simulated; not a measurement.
{"formula": "LaMn6Ge6", "space_group": "Immm", "property": "magnetic ground state among collinear orders", "method": {"name": "r²SCAN", "program": "dft", "known_error": "On metals of V to Ni other than oxides and halides in our tests, it told rightly whether a magnet has a net moment or is an antiferromagnet in 82 of 96, made strong magnets' net moments 14% too large on average, and gave moments to 13 of 22 that have no magnetic order. Its competing phases and elements may have used any of our builds. Put on one zero, their energies agreed within 0.13 meV per atom in nine of ten, but about one magnetic run in fifty ended in another state."}, "notes": ["The moments are spins alone, and a site's is that within a sphere whose radius is about 0.4 of its atom's shortest bond.", "A label such as Mn1 counts that element's sites, in the structure's order.", "Plain r²SCAN's moments in the antiferromagnetic metals that we tested were about right where the measured ones are large, but 1 to 2 μB too high where those are about 2 μB or less. Plain r²SCAN also gives moments, small or large, to many metals that have no magnetic order.", "r²SCAN's large moments on Mn made several metals' volumes over 5% too large in our tests."], "caution": "Some of these results are doubtful; see the notes after them.", "values": {"magnetic_order": "antiferromagnetic", "kind_of_order_is_decided_in_this_method": false, "net_moment_μB_per_formula_unit": 0.0, "site_moments_μB": {"Mn1": [3.47, -3.47], "Mn2": [3.43, -3.43], "Ge2": [0.17, -0.17, 0.06, -0.06], "Ge3": [0.15, -0.15, 0.07, -0.07]}, "list_of_orders": [{"order": "the ground state's order (spins opposed in half of the Mn1–Mn2 pairs at 2.76 Å, none of the Mn2–Mn2 pairs at 2.78 Å and none of the Mn1–Mn1 pairs at 3.93 Å)", "energy_meV_per_magnetic_atom": -9.2}, {"order": "parallel spins", "energy_meV_per_magnetic_atom": 0}, {"order": "spins opposed in half of the Mn1–Mn2 pairs at 2.76 Å, all of the Mn2–Mn2 pairs at 2.78 Å and none of the Mn1–Mn1 pairs at 3.93 Å", "energy_meV_per_magnetic_atom": 25}, {"order": "spins opposed in all of the Mn1–Mn2 pairs at 2.76 Å, none of the Mn2–Mn2 pairs at 2.78 Å and none of the Mn1–Mn1 pairs at 3.93 Å", "energy_meV_per_magnetic_atom": 31}]}, "structure": {"cell": {"a": 5.553, "b": 8.181, "c": 9.518}, "sites": [["La", "2a", 0, 0, 0], ["Mn", "4h", 0, 0.24, 0.5], ["Mn", "8k", 0.25, 0.25, 0.25], ["Ge", "4g", 0, 0.3516, 0], ["Ge", "4i", 0, 0, 0.33], ["Ge", "4j", 0.5, 0, 0.1623]], "relaxed_in": "r²SCAN", "starting_structure": "a calculated one from the Alexandria database"}, "ground_state": {"method": "r²SCAN", "program": "dft", "energy_above_hull_meV_per_atom": 102}, "notes_on_the_results": {"notes": ["By their coarse meshes of k-points, the list's energies can be several meV off.", "The magnetic order is undecided, since the lowest states are too close to rank with confidence. One of them has a net moment of 20.7 μB per formula unit, and the values are for another. Spins are opposed in half of the Mn1–Mn2 pairs at 2.76 Å and in none of the Mn2–Mn2 pairs at 2.78 Å. The spins form (001) layers 2.4 Å apart, two up and two down.", "This is the lowest state found from 26 collinear starts. The list's distances and energies, per Mn, are from rougher runs with fewer k-points, on one structure close to the final one. With the two compared states relaxed and with the full k-points, this state lies 1.3 meV per Mn below parallel spins. The list leaves out further states, from +27 up.", "In its magnetic order, a distortion shifts atoms by up to 0.03 Å, which is averaged out in the structure that is given."]}}